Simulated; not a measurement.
{"title": "A matched pair for the selective deposition of Mo: Mo(PhEt)₂, with no inhibitor, on Mo(110) and on bare HfO₂", "precursor": "Mo(PhEt)₂ [bis(ethylbenzene)molybdenum]", "co-reactant": "H₂ [hydrogen]", "series": ["Selective deposition: each precursor, with no inhibitor, on two surfaces. The first is bare Mo(110), and the second is bare amorphous HfO₂", "Selective deposition: Mo(PhEt)₂ [bis(ethylbenzene)molybdenum], with no inhibitor, on two surfaces. The first is bare Mo(110), and the second is each member in turn"], "method": "Plane-wave PAW DFT, on periodic slabs. Learned potentials quenched any glass and proposed the poses and paths, and r²SCAN+rVV10 refined the lowest, so it gives the structures, bond lengths and charges. The other functionals' energies are single points on those structures, with hybrids only where the slab has a gap. A lower pose or path may exist, and only a few sorts of first reaction were searched.", "known_errors": "Such calculations failed our test of whether they predict a measured selectivity. A kinetic rule, which we fixed beforehand, turned their energies into a call of growth on one surface, on the other, or with no selectivity. It was right for 22 of 50 published cases (44%), where always saying “no selectivity” is right for 25. Of the 25 selective cases it got 6 and had 3 backwards, and it called 9 of the other 25 selective. Where all the functionals agreed it was right for 19 of 38. On 24 further cases it got 11, as does that same guess. This tests the slabs, the energies and that rule together, and says nothing of any one energy's accuracy. The simpler comparisons of rates that are given here weren't tested themselves, and neither they nor the methods' agreement should be read as a forecast of whether or where a film grows. Each surface is one small, ideal patch, which is taken to stay as it is. A rate is that of the most reactive site that was found, however scarce, so a face with few such sites can seem as reactive as one with many. Steps, grain boundaries, dirt, later reactions, the precursor's decomposition in the gas and the growth of nuclei are left out, so a ratio of first steps' rates isn't a film's selectivity. This method's transition states missed our check against measurements: r²SCAN+rVV10 put 18 of 19, mostly of small molecules on silicon and metals, lower against the gas than experiments do, and was off by 0.38 eV on average (76% of their mean size, or 3.7 decades in a rate at 250 °C), and rev-vdW-DF2 by 0.30 eV (59%). A second check judged r²SCAN+rVV10's mean errors by pass marks that we fixed beforehand. Its measurements are mostly of small molecules, and its desorptions mostly of weakly bound ones, near 200 K. The 55 free-energy barriers to desorption from metals were 22% off, mostly too high, which passes, but is no better than guessing one value for all (rev-vdW-DF2 was 30% off, mostly too low, and misses). Without Au and Ag r²SCAN+rVV10's error is 32%, which would miss. The 31 on bare oxides and graphite were 18% off, which passes (rev-vdW-DF2 was 29% off, and misses). The 20 prefactors of desorption were 1.5 decades off, mostly too high, which only just passes, but is no better than guessing one value for all. The 16 free-energy barriers to a first reaction on metals were 26% off, mostly too low, which misses (rev-vdW-DF2 was 26% off, mostly too low, and misses). The 14 free-energy barriers to a layer's decomposition on metals were 51% off, mostly too high, which misses, and is no better than guessing one value for all (rev-vdW-DF2 was 50% off, and misses). The worst was four times too high, in a perfect layer that left its fragments no free site, and 3 more layers gave no value. The 10 chances that a precursor reacts at a collision were 4.2 decades off, too high in 8, which misses, and is no better than guessing one value for all (rev-vdW-DF2 was 4.0 decades off, too high in 8, and misses). About half of those references are our estimates from the dose that saturates a face, whereas the calculation is for its best site. The 12 chances that H₂ or CH₄ reacts at a collision with a metal were 1.6 decades off, too high in 12, which passes (rev-vdW-DF2 was 1.0 decades off, too high in 10, and passes). The 43 full layers' densities were 27% off, which misses. On metals the outcome was right for 42 of 43 molecules that react on heating, and 18 of 27 that leave whole, which misses. Another 5 of its slowest cases hadn't ended. No rate was checked for a precursor of Mo, Ru or Hf, on a native oxide, or for any precursor on a layer.", "definitions": "Energies are electronic ones, in eV, with no zero-point term. A binding energy, a top and a reaction energy count from the surface and the molecule apart, and are negative where they lie lower. A reaction's top is its highest saddle, or what stands in for one, and its products may lie higher still. Its barrier is that top above the whole molecule's bound state, as it's given. No barrier was searched between that state and the gas or a path's start, so the desorption barrier is taken as the binding's size. A reaction's values are those of the site where its path was followed, and its product may lie lower at another. A table of the fastest reaction's rates takes each method's own fastest at each temperature. A star marks what is bound to the surface, and ·H a molecule or ligand that has taken up a hydrogen.", "rates": {"about": "Rates are by transition-state theory, from each named method's energies on r²SCAN+rVV10's structures, with a value for each temperature. The spread is the range of the methods' logarithms. rev-vdW-DF2 and optB88-vdW are close kin, so their agreement shows little. Gases are ideal, with their translation, rigid rotation, symmetry number and spin. Calculated vibrations are r²SCAN+rVV10's harmonic ones, of the whole molecule and of the surface's light atoms that it engages. A small imaginary one counts as real, and any under 50 cm⁻¹ is raised to that. Estimated vibrations come from a rule of ours, which turns a gas's rigid motions into soft vibrations and is fitted to calculated ones, so their prefactors are only typical ones. On 919 calculated states, most of them outside that fit, it misses the free energy's thermal part by 12% on average (about 13-fold in a rate at 280 °C), and by far more with bulky ligands, so it's shifted to match a like calculated state where there is one. Every site is taken to cover 0.2 nm², to match the calculated one, to ignore its neighbours and to trap each molecule that strikes it while it's empty. Desorption follows from that by detailed balance. “At once” marks a constant over kT/h, about 10¹³ s⁻¹, where this theory fails and no spread is given. A reaction's rate is how fast an unreacted site is converted for good, if that were its only reaction. A product can fall back until its by-product leaves, or until a further step uses it up, which is assumed to take a second. Only the time that a site spends unreacted is counted, so a rate can exceed that step's. An H atom that splits off an arriving molecule on a metal is assumed not to return. The rate includes the wait for a molecule, so it can't exceed the collisions, and methods that all reach that limit may still differ on the barrier. Tunnelling, other conformers and a weakly bound molecule's free gliding are left out, so the spread isn't the whole error. These are single steps on an ideal face, and not rates of growth.", "celsius": [150, 250, 350], "pressures_Pa": {"precursor": 10, "co-reactant": 100}}, "surfaces": {"Mo(110)": {"is": "bare Mo(110)", "work_function_eV": {"r²SCAN+rVV10": 4.74}}, "bare HfO₂": {"is": "bare amorphous HfO₂", "note": "This is one patch of 1.2 nm² of one glass, whose sites differ from each other and from other patches'.", "slab's_band_edges_from_the_vacuum_eV": {"r²SCAN+rVV10": {"highest_filled": -7.09, "lowest_empty": -2.8}, "HSE06-D3(BJ)": {"highest_filled": -7.79, "lowest_empty": -2.43}}}}, "precursor_on_the_clean_surfaces": {"bare HfO₂": {"cell": "1.19 nm², 93 atoms before the gas, 1×1 k-points and 540 eV", "doubts": ["Some of these results are doubtful; see the notes after them."], "whole_molecule": {"held_by": "1 bond between its C and the face's Hf", "shortest_distances_Å": {"its C to the face's Hf": 2.62}, "bader_charge_of_the_bound_molecule_e": 0.09, "binding_energy_eV": {"r²SCAN+rVV10": -1.61, "rev-vdW-DF2": -1.29, "optB88-vdW": -1.62, "HSE06-D3(BJ)": -1.88, "ωB97M-V": -1.72, "spread": "0.59 eV (37%)"}, "vibrations": "calculated", "desorption": {"log10_prefactor_per_second_at_250_C": 18.8, "log10_rate_constant_per_second": {"r²SCAN+rVV10": [0.9, 4.4, 6.7], "rev-vdW-DF2": [4.7, 7.4, 9.3], "optB88-vdW": [0.8, 4.3, 6.6], "HSE06-D3(BJ)": [-2.3, 1.7, 4.5], "ωB97M-V": [-0.4, 3.3, 5.8], "spread": [7.0, 5.7, 4.8]}}}, "fastest_reaction_by_r²SCAN+rVV10_at_250_C": {"equation": "Mo(PhEt)₂ → Mo(PhEt)* + PhEt", "doubts": ["Some of these results are doubtful; see the notes after them."], "sort": "loss of its PhEt to the gas", "lengths_at_its_top_Å": {"Mo–C, parting": 2.48, "Mo–O, forming": 2.66}, "reaction_energy_with_the_by_product_in_the_gas_eV": {"r²SCAN+rVV10": -0.82, "rev-vdW-DF2": -0.59, "optB88-vdW": -0.84, "HSE06-D3(BJ)": -1.02, "ωB97M-V": -0.77, "spread": "0.43 eV (52%)"}, "vibrations": "calculated", "log10_prefactor_per_second_at_250_C": 12.6, "notes_on_the_results": {"doubts": ["Its saddle is DFT's version of a proposed path's top, and wasn't joined to the reactants and the product, so a higher one may lie on the way."]}}, "notes_on_the_results": {"doubts": ["The bound molecule comes within 2.5 Å of its periodic image, so its energy includes that contact."]}}}, "co_reactant_on_the_clean_surface": {"Mo(110)": {"cell": "1.12 nm², 64 atoms before the gas, 3×3 k-points and 510 eV", "whole_molecule": {"held_by": "2 bonds between its H and the face's Mo", "shortest_distances_Å": {"its H to the face's Mo": 1.88}, "its_most_stretched_bond": "H–H, by 17%", "bader_charge_of_the_bound_molecule_e": -0.17, "binding_energy_eV": {"r²SCAN+rVV10": -0.5, "rev-vdW-DF2": -0.4, "optB88-vdW": -0.35, "spread": "0.15 eV (30%)"}, "vibrations": "calculated", "desorption": {"log10_prefactor_per_second_at_250_C": 14.5, "log10_rate_constant_per_second": {"r²SCAN+rVV10": [9.2, 10.2, 10.9], "rev-vdW-DF2": [10.3, 11.1, 11.7], "optB88-vdW": [10.9, 11.6, 12.1], "spread": [1.7, 1.4, 1.2]}}}, "fastest_reaction_by_r²SCAN+rVV10_at_250_C": {"equation": "H₂ → H* + H*", "sort": "scission of its H–H bond", "lengths_at_its_top_Å": {"H–H, parting": 1.06}, "bader_charge_of_the_gas's_atoms_at_its_end_e": -0.98, "barrier_eV": {"r²SCAN+rVV10": 0.05, "rev-vdW-DF2": 0.07, "optB88-vdW": 0.08, "spread": "0.03 eV"}, "top_eV": {"r²SCAN+rVV10": -0.45, "rev-vdW-DF2": -0.34, "optB88-vdW": -0.27, "spread": "0.18 eV (40%)"}, "reaction_energy_eV": {"r²SCAN+rVV10": -1.62, "rev-vdW-DF2": -1.41, "optB88-vdW": -1.33, "spread": "0.29 eV (18%)"}, "vibrations": "calculated"}, "log10_rate_of_the_fastest_reaction_per_site_per_second": {"r²SCAN+rVV10": [6.3, 6.2, 6.2], "rev-vdW-DF2": [6.3, 6.2, 6.1], "optB88-vdW": [6.2, 6.2, 6.1], "spread": [0.1, 0.0, 0.1]}}}, "comparison": {"about": "These are calculated steps on ideal slabs, and no forecast of whether or where a film grows, even where the methods agree. A rule that we built on such steps called 22 of 50 published cases of selective deposition rightly (44%), where always saying “no selectivity” gets 25. What follows comes from the same states as the rates above. The precursor's uptake is how often an empty site gains it for at least a second. Where the bound molecule stays that long, every collision is assumed to count, less any that a calculated saddle before that state turns back. Otherwise it's the collisions times the chance of its likeliest reaction that leaves its central atom there. It has a range where a product can fall back or carry that atom off, or where the whole molecule, if it ignored its neighbours, would fill most sites but leaves within a second, as the further step that uses that state up takes a second or no time. Where r²SCAN+rVV10 has a by-product leave within that second, its calculated exit is the further step, and gives no range.", "log10_of_the_precursor's_uptake_on_Mo(110)_over_that_on_bare HfO₂": {"r²SCAN+rVV10": ["0.0 to 8.8", 8.3, 8.0], "rev-vdW-DF2": [11.9, 10.9, 10.1], "optB88-vdW": ["0.0 to 8.1", 7.8, 7.5], "spread": [11.9, 3.1, 2.6]}, "at_250_C": "By r²SCAN+rVV10, on Mo(110) the precursor binds by 4.0 eV and stays, and is assumed to be taken up at every collision, which is an upper limit, as any barrier on its way in is left out. On Mo(110) its bound state already has a bond far longer than in the gas, and so is partly reacted. On bare HfO₂ the precursor is taken up by reacting (Mo(PhEt)₂ → Mo(PhEt)* + PhEt), at about 10^-4 s⁻¹. On bare HfO₂ part of that reaction's way has no calculated top, so the rate may be too high. On bare HfO₂ that reaction may have an easier way than the one that is given, so the rate may be too low. Its calculated uptake is at least tenfold faster on Mo(110) by all 3 methods."}, "run_times": {"about": "Measured hours of all the calculations that this pair draws on, most of which other records share. A card is a GPU.", "programs": ["dft", "dft", "PET-MAD-S 1.6.0", "simple-dftd3 1.7"], "r²SCAN+rVV10": {"core_hours": 729.58}, "rev-vdW-DF2": {"core_hours": 39.46}, "optB88-vdW": {"core_hours": 40.5}, "HSE06-D3(BJ)": {"core_hours": 38.76}, "ωB97M-V": {"core_hours": 125.17, "card_hours": 0.01}, "searches, and other runs": {"core_hours": 143.23, "card_hours": 0.08}}}